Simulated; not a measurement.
{"formula": "LaPtP", "space_group": "P6_3/mmc", "property": "optical response and colour of a metal", "method": {"name": "r²SCAN", "program": "dft", "known_error": "In our tests on 21 metals, its reflectance near 633 nm missed the measured one by 4 percentage points in the median, but by 19 to 28 in copper, TiN and AuAl₂, and in an earlier test by 38 in VN."}, "notes": ["The spectrum is that of independent particles, without local fields or spin–orbit coupling. The free electrons' damping isn't calculated, but taken as 0.1 eV. The transitions between bands are smeared by 0.1 eV, and their lifetimes, which would smooth peaks and dips, are left out.", "A reflectance is a flat surface's at normal incidence, and the colour is that of its mirror reflection in daylight. They and ε are means over polarisations. The film is free-standing and has that mean ε, and the sunlight is AM1.5G. The sphere is far smaller than the wavelength, and a value for a range is a mean over photon energy. The dip is the lowest clear local minimum from 390 to 750 nm, and its place is only rough.", "r²SCAN misplaces the f levels of La, so the transitions from or to them are unreliable.", "The lowest plasmon is taken as the first energy at which ε₁ rises through zero with an ε₂ under 2, or under 5 if that zero is sharp. The strongest peak of energy loss can lie far higher. Over 8 eV ε₁ often grazes zero, so the plasmon can be many eV wide, and another zero could have counted. Its energy hasn't been tested against measurement."], "structure": {"cell": {"a": 4.222, "c": 8.251}, "sites": [["La", "2a", 0, 0, 0], ["Pt", "2c", "1/3", "2/3", 0.25], ["P", "2d", "1/3", "2/3", 0.75]], "relaxed_in": "r²SCAN", "starting_structure": "a calculated one from the Materials Project"}, "values": {"unscreened_plasma_energy_of_free_electrons_eV": 2.72, "least_unscreened_plasma_energy_over_polarisations_eV": 1.81, "polarisation_of_plasmon_and_onset": "across c", "lowest_plasmon_eV": 14.5, "interband_onset_eV": null, "reflectance_percent": {"450 nm": 35, "550 nm": 36, "633 nm": 36, "650 nm": 37}, "permittivity_at_633_nm": {"ε1": 5.3, "ε2": 9.6}, "dip_in_reflectance": {"wavelength_nm": 470, "reflectance_percent": 35}, "interband_ε2": {"0.5 eV": 24, "0.75 eV": 14, "1 eV": 10, "1.25 eV": 26, "1.5 eV": 19, "2 eV": 9.4, "3 eV": 10, "5 eV": 6.9}, "colour_CIELAB": {"L*": 67, "a*": -2, "b*": 1, "C*": 2}, "sunlight_absorbed_by_an_opaque_piece_percent": 56, "daylight_through_a_10_nm_film_percent": 40, "width_of_hyperbolic_range_eV": 0.0, "absorption_of_a_small_sphere_in_water_um2_per_um3": {"400 to 700 nm": 13, "700 to 1350 nm": 6.2}, "mean_interband_ε2_from_800_to_2500_nm": 18}, "ground_state": {"method": "r²SCAN", "program": "dft", "energy_above_hull_meV_per_atom": 0, "magnetic_order": "none"}, "notes_on_the_results": {"notes": ["The free electrons' plasma energy is 2.72 eV (3.1 across c and 1.8 along c). The plasmon is given for light polarised across c, where the crystal conducts best. That polarisation's ε₁ first rises through zero at 0.80 eV, but with an ε₂ of 21 that is too damped to count as a plasmon. The lowest zero that is sharp, or has little loss, is the plasmon at 14.50 eV.", "Up to 8 eV, the mean ε₂ of the transitions between bands has local peaks of 24 at 0.5 eV, 26 at 1.3 eV and 15 at 3.7 eV. For light polarised across c, the ε₂ of the transitions between bands is already over 1 at 0.3 eV, the lowest energy that is looked at, so no onset is given. A clear window, in which it stays under 1 just above the plasmon, is looked for only where the plasmon lies under 5 eV.", "The absorption of a small sphere of it in water has no strong, clear peak between 0.5 and 5 eV, but rises to 58 μm² per μm³ by 5 eV. The sphere's plasmon needs ε₁ near −3.5 and a small ε₂.", "From 6.85 eV to 8 eV, the highest that is looked at, ε₁ is negative for one polarisation and positive for another, and that is the widest of several such stretches. But to count as hyperbolic it has to be larger in size than ε₂ in both, and no such range is 0.05 eV wide. Within that stretch it comes nearest at 7.63 eV, where ε is −1.6 + 6.9i across c and 1.6 + 6.7i along c."]}, "run_times": {"this_property": ["r²SCAN single point with independent-particle optics (6 atoms, 600 k-points, 71 empty bands): 16 min on 4 vCPUs (AMD EPYC)."]}}